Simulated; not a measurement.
{"formula": "VRuBi", "space_group": "P4/nmm", "property": "optical response and colour of a metal", "method": {"name": "r²SCAN+rVV10", "program": "dft", "known_error": "In our tests on 21 metals, its reflectance near 633 nm missed the measured one by 4 percentage points in the median, but by 19 to 28 in copper, TiN and AuAl₂, and in an earlier test by 38 in VN."}, "notes": ["The spectrum is that of independent particles, without local fields or spin–orbit coupling. The free electrons' damping isn't calculated, but taken as 0.1 eV. The transitions between bands are smeared by 0.1 eV, and their lifetimes, which would smooth peaks and dips, are left out.", "A reflectance is a flat surface's at normal incidence, and the colour is that of its mirror reflection in daylight. They and ε are means over polarisations. The film is free-standing and has that mean ε, and the sunlight is AM1.5G. The sphere is far smaller than the wavelength, and a value for a range is a mean over photon energy. The dip is the lowest clear local minimum from 390 to 750 nm, and its place is only rough.", "Local fields would change ε most for light polarised perpendicular to its layers.", "The lowest plasmon is taken as the first energy at which ε₁ rises through zero with an ε₂ under 2, or under 5 if that zero is sharp. The strongest peak of energy loss can lie far higher. Over 8 eV ε₁ often grazes zero, so the plasmon can be many eV wide, and another zero could have counted. Its energy hasn't been tested against measurement."], "values": {"unscreened_plasma_energy_of_free_electrons_eV": 3.44, "least_unscreened_plasma_energy_over_polarisations_eV": 2.06, "polarisation_of_plasmon_and_onset": "across c", "lowest_plasmon_eV": 14.74, "interband_onset_eV": null, "reflectance_percent": {"450 nm": 58, "550 nm": 56, "633 nm": 54, "650 nm": 54}, "permittivity_at_633_nm": {"ε1": 9.0, "ε2": 28}, "dip_in_reflectance": {"wavelength_nm": 670, "reflectance_percent": 54}, "interband_ε2": {"0.5 eV": 31, "0.75 eV": 50, "1 eV": 42, "1.25 eV": 45, "1.5 eV": 39, "2 eV": 28, "3 eV": 28, "5 eV": 11}, "colour_CIELAB": {"L*": 80, "a*": -1, "b*": -2, "C*": 2}, "sunlight_absorbed_by_an_opaque_piece_percent": 41, "daylight_through_a_10_nm_film_percent": 15, "width_of_hyperbolic_range_eV": 0.0, "absorption_of_a_small_sphere_in_water_um2_per_um3": {"400 to 700 nm": 7.7, "700 to 1350 nm": 3.3}, "mean_interband_ε2_from_800_to_2500_nm": 44}, "structure": {"origin_choice": 2, "cell": {"a": 3.08, "c": 11.66}, "sites": [["V", "2c", 0.25, 0.25, 0.0641], ["Ru", "2c", 0.25, 0.25, 0.8191], ["Bi", "2c", 0.25, 0.25, 0.3488]], "relaxed_in": "r²SCAN+rVV10", "starting_structure": "a calculated one from the Alexandria database"}, "ground_state": {"method": "r²SCAN+rVV10", "program": "dft", "energy_above_hull_meV_per_atom": 115, "magnetic_order": "none"}, "notes_on_the_results": {"notes": ["The free electrons' plasma energy is 3.44 eV (4.0 across c and 2.1 along c). The plasmon is given for light polarised across c, where the crystal conducts best. That polarisation's ε₁ first rises through zero at 0.43 eV, but with an ε₂ of 44 that is too damped to count as a plasmon. The lowest zero that is sharp, or has little loss, is the plasmon at 14.74 eV.", "Up to 8 eV, the mean ε₂ of the transitions between bands has a local peak of 52 at 0.8 eV. For light polarised across c, the ε₂ of the transitions between bands is already over 1 at 0.3 eV, the lowest energy that is looked at, so no onset is given. A clear window, in which it stays under 1 just above the plasmon, is looked for only where the plasmon lies under 5 eV.", "At 633 nm, by axis, ε is 6.2 + 35i across c and 15 + 14i along c. Depending on the polarisation, it reflects 60% across c and 43% along c, a contrast of 16 points by the unrounded values.", "The absorption of a small sphere of it in water has no strong, clear peak between 0.5 and 5 eV, but rises to 44 μm² per μm³ by 5 eV. The sphere's plasmon needs ε₁ near −3.5 and a small ε₂.", "From 2.35 eV to 3.77 eV, ε₁ is negative for one polarisation and positive for another, and that is the widest of several such stretches. But to count as hyperbolic it has to be larger in size than ε₂ in both, and no such range is 0.05 eV wide. Within that stretch it comes nearest at 3.08 eV, where ε is −6.2 + 25i across c and 9.6 + 32i along c."]}, "run_times": {"this_property": ["r²SCAN+rVV10 single point with independent-particle optics (6 atoms, 588 k-points, 147-point k-mesh for the optics, 99 bands, k·p interpolation between the k-points): 38 s on 4 vCPUs (AMD EPYC)."]}}